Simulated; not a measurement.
{"formula": "CaIr3Ge7", "space_group": "R-3c", "property": "relaxed structure and formation energy", "method": {"name": "r²SCAN", "program": "dft", "known_error": "On alloys and other crystals with few anions or none in our tests, it missed measured formation enthalpies by 0.05 eV per atom and volumes by 1.5% on average. Its competing phases and elements may have used any of our builds. Put on one zero, their energies agreed within 0.13 meV per atom in nine of ten, but about one magnetic run in fifty ended in another state."}, "notes": ["A learned potential took the relaxation's first steps, and DFT finished it. No distortion of lower symmetry was looked for, except any that an order of spins or orbitals brings, so the crystal may be unstable against one.", "The values with spin–orbit coupling rest on a further run, with no atom moved. All the others leave it out.", "The hull is built from a list of measured and predicted phases of these elements, in the same method. Most of those were relaxed by a learned potential and then loosely by DFT, which in a few left the potential's cell as it was.", "In our tests the cohesive energies of 22 transition metals missed by 0.4 eV per atom on average, and a compound carries its elements' errors in proportion.", "The states at the Fermi level are averaged over about 0.1 eV.", "A label such as Ge1 counts that element's sites, in the structure's order.", "The formation energy is relative to fcc Ca, fcc Ir and diamond Ge.", "Our list of phases has no other structure of this formula, so none was compared."], "values": {"formation_energy_eV_per_atom": -0.423, "energy_above_hull_meV_per_atom": 0, "cohesive_energy_eV_per_atom": 5.02, "band_gap_eV": 0.0, "states_at_fermi_level_per_eV_per_atom": 0.26, "unenhanced_sommerfeld_coefficient_mJ_per_K2_per_mol_of_atoms": 0.62, "density_g_per_cm3": 10.05, "volume_Å3_per_atom": 16.9, "magnetic_order": "none", "formation_energy_with_spin_orbit_eV_per_atom": -0.414, "band_gap_with_spin_orbit_eV": 0.0, "states_at_fermi_level_with_spin_orbit_per_eV_per_atom": 0.28, "dimensions_of_bonding": 3, "is_polar": false, "nearest_neighbours_Å": {"Ir–Ge": 2.51, "Ca–Ir": 3.19}, "neighbours": {"Ca": "6 Ir at 3.19 Å and 12 Ge (6 at 3.24 and 6 at 3.27 Å)", "Ir": "7 Ge at 2.51 to 2.62 Å and 2 Ca at 3.19 Å", "Ge1": "3 Ir at 2.51 Å and 6 Ge at 2.85 Å", "Ge2": "3 Ir (1 at 2.54, 1 at 2.55 and 1 at 2.62 Å), 5 Ge at 2.75 to 2.88 Å and 2 Ca at 3.24 and 3.27 Å"}, "lowest_mixture_of_other_formulas": [{"formula": "CaIr4Ge6", "space_group": "I-42m", "share_of_atoms": 0.5, "formation_energy_eV_per_atom": -0.493, "structure_is_from": "OQMD"}, {"formula": "Ge", "share_of_atoms": 0.273}, {"formula": "CaIr2Ge2", "space_group": "I4/mmm", "share_of_atoms": 0.227, "formation_energy_eV_per_atom": -0.736, "structure_is_from": "the Materials Project"}], "energy_above_that_mixture_meV_per_atom": -10}, "structure": {"cell": {"a": 7.88, "c": 20.738}, "sites": [["Ca", "6b", 0, 0, 0], ["Ir", "18e", 0.3188, 0, 0.25], ["Ge", "6a", 0, 0, 0.25], ["Ge", "36f", 0.0146, 0.2087, 0.1361]], "relaxed_in": "r²SCAN", "before_relaxation": {"source": "a calculated one from the Alexandria database", "space_group": "R-3c", "cell": {"a": 7.942, "c": 20.99}, "sites": [["Ca", "6b", 0, 0, 0], ["Ir", "18e", 0.3186, 0, 0.25], ["Ge", "6a", 0, 0, 0.25], ["Ge", "36f", 0.0144, 0.2101, 0.1361]]}}, "notes_on_the_results": {"notes": ["The relaxed crystal is itself among the listed phases, one built by analogy with a form of CaIr₃Si₇.", "No moments survive from a start with parallel spins."]}, "run_times": {"relaxation_and_ground_state": ["The learned potential PET-MAD, first guess at the structure, which DFT may not use (22 atoms): 13 s on 4 vCPUs (AMD EPYC).", "r²SCAN single point, 2 runs (22 atoms): 20 s (108 k-points, light settings) and 25 s (3×3×3 k-mesh, spin-polarised) on 4 vCPUs (Intel Xeon).", "r²SCAN single point, 2 runs (22 atoms): 17 s (108 k-points, spin-polarised, light settings) and 34 s (320 k-points) on 16 vCPUs (Intel Xeon).", "r²SCAN relaxation (22 atoms, 5×5×5 k-mesh, 4 steps): 13 s on 16 vCPUs (Intel Xeon).", "r²SCAN single point with band energies (22 atoms, 5×5×5 k-mesh, bands at 90 k-points): 39 s on 16 vCPUs (Intel Xeon).", "r²SCAN single point with density of states (22 atoms, 4×4×4 k-mesh, 8×8×8 k-mesh for the density of states): 22 s on 16 vCPUs (Intel Xeon).", "r²SCAN+SOC single point with density of states (22 atoms, 4×4×4 k-mesh, 8×8×8 k-mesh for the density of states): 64 s on 16 vCPUs (Intel Xeon).", "Together these used 54 vCPU-minutes."]}}